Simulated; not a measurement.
{"formula": "Cs2KMnF6", "space_group": "I4/mmm", "property": "band gap", "method": {"name": "HSE06, without phonons or spin–orbit coupling", "program": "dft", "known_error": "In our tests on 44 magnetic insulators of 3d metals, HSE06 missed the measured gap, mostly an edge of absorption, by 0.7 eV on average, and was usually too wide."}, "notes": ["The least direct gap is taken within one spin.", "Excitations within a partly filled d shell can absorb light far below this gap.", "Coordinates of k are in the reciprocal axes of the conventional cell.", "The remaining notes are on the crystal's structure and ground state.", "r²SCAN+U can choose the wrong magnetic order, or give one to a crystal that really has none.", "With a U, an order of the d orbitals can distort a crystal far more than it really does."], "caution": "The crystal's structure or ground state is in some doubt; see the notes after the results.", "values": {"band_gap_eV": 3.58, "gap_type": "indirect, but nearly direct", "valence_top_at": "zone-boundary point k = (0.5, 0, 0.5)", "conduction_bottom_at": "zone-boundary point k = (0.5, 0.5, 0)", "least_direct_gap_eV": 3.6, "least_direct_gap_at": "zone-boundary point k = (0.5, 0.5, 0.5)", "sizes_of_the_largest_moments_within_atomic_spheres_μB": {"Mn": 3.31}}, "structure": {"cell": {"a": 6.293, "c": 9.332}, "sites": [["Cs", "4d", 0, 0.5, 0.25], ["K", "2a", 0, 0, 0], ["Mn", "2b", 0, 0, 0.5], ["F", "4e", 0, 0, 0.2743], ["F", "8h", 0.2893, 0.2893, 0]], "relaxed_in": "r²SCAN+U (U = 1.7 eV on Mn)", "starting_structure": "a calculated one from the Materials Project"}, "ground_state": {"method": "r²SCAN+U", "program": "dft", "energy_above_hull_meV_per_atom": 0, "band_gap_eV": 1.74, "magnetic_order": "ferromagnetic", "kind_of_order_is_decided_in_this_method": false}, "notes_on_the_results": {"notes": ["Both edges belong to the majority spin.", "The remaining notes are on the crystal's structure and ground state.", "The crystal's relaxation began in space group Fm-3m with 10 atoms in the primitive cell, and didn't keep that symmetry.", "The magnetic order is undecided, since the lowest states are too close to rank with confidence."]}, "run_times": {"this_property": ["HSE06 single point with band energies (10 atoms, 75 k-points, bands at 5 k-points, spin-polarised): 25 s on 16 vCPUs (AMD EPYC)."]}}